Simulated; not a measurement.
{"film": "amorphous InGaZnO₄ of low density (5.53 g/cm³)", "defect": "one added H", "method": "Plane-wave PAW DFT in VASP 6.6.1, with the potentials In_d, Ga_d_GW, Zn, O and H, at 450 eV, in a periodic amorphous cell of about 72 metal atoms, made self-consistent at the one k-point (¼, ¼, ¼). Each run begins with a rough one in PBEsol, which in a charged cell gives a BRMIX warning, as it starts from neutral atoms. Every run is a single point at a structure that r²SCAN relaxed in our DFT code, in a cell that a learned potential had quenched. A defect's structure is a minimum from a search about one site. It needn't be the lowest there, nor its charge the stable one. The cell has one defect for about 100 O, and a uniform background cancels any charge. Its O are matched to the perfect film's by the least movement, which also names any vacant site, and a distance from the defect is from the nearest of that site and its H. r²SCAN and LAK are meta-GGAs, and HSE06 is a screened hybrid. A quadrupole coupling, as NMR sees it, is C_Q = eQV_zz/h, where V_zz is the largest principal value in size of the electric field gradient at the nucleus, with the atoms at rest and no spin. η is that tensor's asymmetry, from 0 to 1, and near 1 the sign of C_Q means little. Q is 2.85783 for ²H, −25.58 for ¹⁷O, 772 for ¹¹⁵In, 107 for ⁷¹Ga and 122 for ⁶⁷Zn, in mb (Pyykkö, Mol. Phys. 116, 1328, 2018), the last good to 8%. The cores are frozen, so their polarisation is left out. The atoms described are any H, any hydroxyl's O, the nearest metal to any H on metal and, where electrons are trapped, the nearby metal or pair of metals whose spheres gain most s electrons in r²SCAN. Beside an H, those must also match the metals that hold the electrons in our DFT code. If that leaves no O or no metal, the most changed one is added, which is that within 4 Å whose 1s level the defect moves most, up or down. In, Ga and Zn count as bonded to O within 2.65, 2.35 and 2.5 Å, and to H within 2.45, 2.2 and 2.25, and H to O within 1.3.", "film's_making": "The film is modelled by 8 cubic, periodic and stoichiometric cells of 168 atoms, with no surface and no hydrogen of their own. A learned potential cooled each from a melt, at 10 K/ps from 1,900 to 700 K, in a swollen box that it then released, which left it less dense, with wider voids. r²SCAN relaxed the cells to zero pressure, though a cube keeps a shear stress of about 1 GPa, and aged them: it put a vacancy (neutral, and +2) or a proton at each O, or a hydride beside each metal atom, relaxed, undid that and relaxed again, and kept any form that was over 0.04 eV lower with no O–O or metal–metal bond. A wider search can still find lower ones. A sputtered or ALD film isn't made so, and its structure may differ.", "known_errors": "Against PySCF's r²SCAN with all electrons in 11 small molecules, the gradients at In, Ga and Zn were on average 10 to 12% too small with the usual potentials, and 2 to 4% with semicore ones, which free the next s and p shells. With either they were about 4% too small at O, and 3% too large at H. In four cells of amorphous InGaZnO₄, semicore potentials raised In's by 10%, Ga's by 9% and Zn's by 4%. No value here is corrected for that. In five defects' cells with the usual potentials, a cutoff of 600 eV or four k-points moved an element's in r²SCAN by under 1% on average. No larger cell was tried, and no second code has repeated a film.", "lab_check": "Against seven measured couplings of Zn, Ga and O in crystalline oxides and hydroxides, r²SCAN's median miss was 20%, which misses our bar of 15%, LAK's 20% and HSE06's 18%. r²SCAN's were 20 to 26% too small at three Ga, 43% at the one Zn, and up to 17% too large at three O. With semicore potentials, which we tried afterwards, its median miss was 18%. We found none at In or H, or in a film.", "series": "Quadrupole couplings: added H atoms in amorphous InGaZnO₄ of low density (5.53 g/cm³)", "cell": {"name": "cell 7, site 120", "atoms_with_no_defect": "In24 Ga24 Zn24 O96", "side_Å": 13.14, "film's_density_g/cm³": 5.53}, "charge": "+1", "hydrogen_is": "a hydroxyl", "atoms_within_4_Å_of_the_defect_or_described_below,_by_their_numbers_in_this_cell,_xyz_in_Å": "H 168: 0.00 0.00 0.00; O 150: -0.01 0.58 0.78; O 121: 0.52 0.61 -1.83; Zn 52: 1.32 1.82 -0.29; Zn 69: -1.92 0.90 1.05; O 100: -1.17 -1.82 -1.30; In 23: 1.10 -0.84 2.14; O 135: 2.24 -1.17 0.41; Ga 24: -0.37 -0.83 -2.59; O 84: -0.39 -2.21 1.70; O 161: -3.10 0.17 -0.39; O 78: 3.03 1.47 0.51; Ga 30: -2.92 -1.60 -0.77; In 22: -0.68 -3.48 0.03; O 116: 0.26 3.59 -0.02; Ga 27: 2.47 -2.73 -0.53; O 162: 0.25 0.51 3.68; O 92: -2.67 -0.08 2.61; Ga 39: 1.56 1.35 -3.15; O 148: -2.68 2.83 0.09; O 107: -1.67 2.61 2.38; O 114: 1.06 -3.62 -1.23; O 125: -1.82 -0.02 -3.53", "nuclei": [{"nucleus": "²H of atom 168", "is": "a hydroxyl's H", "neighbours_(and_how_many_O_each_metal_has)": "nearest O at 0.974 and 2.00 Å; its O has Zn at 1.96 Å (5 O), Zn at 2.11 Å (5 O), In at 2.26 Å (5 O)", "C_Q_MHz": {"r²SCAN": 0.272, "LAK": 0.271, "HSE06": 0.274}, "η": {"r²SCAN": 0.03, "LAK": 0.03, "HSE06": 0.03}}, {"nucleus": "¹⁷O of atom 150", "is": "a hydroxyl's O", "neighbours_(and_how_many_O_each_metal_has)": "Zn at 1.96 Å (5 O), Zn at 2.11 Å (5 O), In at 2.26 Å (5 O); H at 0.974 Å", "from_the_defect_Å": 0.97, "in_the_perfect_film": "Zn at 1.91 Å (5 O), Zn at 1.95 Å (5 O), In at 2.19 Å (6 O), In at 2.49 Å (5 O)", "moved_from_there_Å": 0.73, "in_the_perfect_film_in_r²SCAN": {"C_Q_MHz": 2.98, "η": 0.31}, "C_Q_MHz": {"r²SCAN": -5.0, "LAK": -5.36, "HSE06": -5.0}, "η": {"r²SCAN": 0.52, "LAK": 0.47, "HSE06": 0.51}}, {"nucleus": "⁶⁷Zn of atom 52", "is": "the most changed metal within 4 Å", "neighbours": "O at 1.92, 2.08, 2.11, 2.12 and 2.17 Å; nearest metal Ga at 2.90 Å", "from_the_defect_Å": 2.27, "in_the_perfect_film": "O at 1.95, 1.95, 2.02, 2.24 and 2.30 Å; nearest metal Ga at 2.87 Å", "moved_from_there_Å": 0.17, "in_the_perfect_film_in_r²SCAN": {"C_Q_MHz": 24.7, "η": 0.29}, "C_Q_MHz": {"r²SCAN": -14.3, "LAK": -14.5, "HSE06": -14.8}, "η": {"r²SCAN": 0.85, "LAK": 0.84, "HSE06": 0.79}}], "other_atoms_within_4_Å": {"columns": "the atom (and its neighbours), its distance from the defect in Å, C_Q in MHz in the perfect film in r²SCAN, the same here in r²SCAN, LAK and HSE06, and η here in r²SCAN", "rows": ["O 121 (Ga2Zn) 2.00 4.07 3.92 3.60 4.15 0.64", "Zn 69 (5 O) 2.37 -26.6 13.9 14.0 14.1 0.44", "O 100 (InGa2) 2.53 4.80 4.64 4.29 4.88 0.72", "In 23 (5 O, was 6 O) 2.55 -85 104 101 110 0.22", "O 135 (In2Ga) 2.56 4.44 4.39 4.11 4.60 0.56", "Ga 24 (4 O) 2.74 16.9 -14.9 -15.0 -15.6 0.93", "O 84 (In3) 2.82 5.34 5.60 5.14 5.89 0.28", "O 161 (Ga2Zn) 3.13 5.75 5.50 5.11 5.69 0.69", "O 78 (InGaZn) 3.40 5.44 5.81 5.43 6.02 0.29", "Ga 30 (4 O) 3.42 -7.1 -8.3 -8.4 -8.6 0.59", "In 22 (6 O) 3.55 151 161 160 169 0.45", "O 116 (In2GaZn) 3.60 3.10 2.62 2.45 2.74 0.93", "Ga 27 (4 O) 3.71 12.2 12.9 12.8 13.3 0.71", "O 162 (In2GaZn) 3.73 3.54 3.82 3.64 3.99 0.46", "O 92 (In2GaZn) 3.73 2.89 2.77 2.61 2.90 0.36", "Ga 39 (4 O) 3.76 15.0 15.8 15.8 16.5 0.31", "O 148 (Ga3Zn) 3.90 3.20 2.74 2.51 2.89 0.40", "O 107 (In2GaZn) 3.91 4.50 3.42 3.20 3.58 0.73", "O 114 (InGa2) 3.97 5.48 5.45 5.10 5.64 0.23", "O 125 (InGa2) 3.97 5.99 6.01 5.60 6.24 0.32"]}, "run_times": ["r²SCAN ground state, with core levels and field gradients, in VASP, 2 runs (168 to 169 atoms): 681 to 738 s each on 16 vCPUs (Intel Xeon).", "LAK ground state, with core levels and field gradients, in VASP (169 atoms): 1,025 s on 16 vCPUs (AMD EPYC).", "HSE06 ground state, with core levels and field gradients, in VASP (169 atoms): 2,963 s on 16 vCPUs (Intel Xeon)."]}